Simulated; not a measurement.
{"what": "The passage of one Ti atom through monolayer GaSe with one Se vacancy in the upper face.", "series": ["Metals through monolayer GaSe with one Se vacancy in the upper face (the metal changes)", "Ti through openings in monolayer GaSe (the opening changes)", "Ti through sheets with one chalcogen vacancy in the upper face (the sheet changes)"], "method": "Plane-wave PAW DFT in our DFT code, with a smooth cutoff about 450 eV, Gaussian smearing of 0.01 eV, a dipole correction and a search for lower electronic states at each minimum and top. Structures, and every value that names no other method, are from r²SCAN+rVV10 on Γ alone, at its own lattice constant. The values of HSE06+rVV10, rev-vdW-DF2, RPBE are single points at those structures, and not their own minima or saddles. HSE06's rVV10 has our DFT code's own fitted damping. RPBE has no dispersion. Each value under energies includes the change that r²SCAN+rVV10 gave on a Γ-centred 3×3 k-mesh. The periodic cell is neutral, with one guest, and the sheet free-standing, with no substrate, metal film or field. Energies are static, with no zero-point or thermal terms, and with collinear spin and no spin–orbit coupling.", "search": "The learned potential PET-MAD-S 1.6 proposed the structures: it dropped the atom on up to ten spots of each face (or of one, where they're alike) and put it at 16 random places in the sheet, all within 2.8 Å of the defect's middle, and relaxed 7 ways through, of which 3 had their minima relaxed in DFT. The minima and tops given here were then relaxed in r²SCAN+rVV10, with every atom free and the cell fixed, the tops by a climbing elastic band. The atom was also dropped into the widest channel in r²SCAN+rVV10 itself. The path is the lowest over all those hops, which may be joined through copies by symmetry. Hops that looked far lower than the highest weren't climbed. No path was tried on which the atom stays behind in place of one of the sheet's, so a lower route may exist.", "lab_check": "The barriers are unchecked, as we found no measured one for a metal's passage through a known opening. Against related measurements, mostly on supported sheets or bulk crystals, r²SCAN+rVV10 missed two of our marks. Taking a top under the free atom's energy plus 0.3 eV as passable, it gave 4 of 5 reported outcomes (3 of them inferred with DFT's help), but not the only one that was blocked, Au at bilayer silica. For K on graphene it gave a binding 46% (0.46 eV) stronger, and a height just over 7% lower, than those on graphite, against marks of 25% and 7%. It met our marks on 6 bond lengths in graphene's holes (1.2% off on average; 4 are EXAFS fits of N-doped carbon powders) and on adatoms' sites and magnetism (5 of 6 right, but not Co's site).", "known_errors": "The search can miss a lower path or minimum. A second one, with other random starts and twice the effort, moved 5 of 58 random cases' barriers by over 0.1 eV: one down by 0.4 eV (53%), and four up by 8 to 14%. Another learned potential led DFT to a barrier over 0.1 eV lower in 2 of 27 (by 4 to 5%), and to such a deeper minimum in 1 of 28 (by 7% of its binding). Cells about twice as large moved 10 barriers by 0.05 eV on average (1.5% of their mean, but 45% of the smallest), and their binding energies by up to 7%, though the cases that depend most on the k-mesh weren't among them. In 4 cases VASP, on the same structures, differed by up to 0.02 eV in the barrier (at most 8%) and up to 0.13 eV in the binding energy (29% of that one).", "definitions": "A minimum counts if the guest has pulled none of the sheet's atoms from its place and lies within 3.6 Å of the defect's axis, or else only where no other was found. A landing is the lowest such one that an atom dropped from that side relaxed into, which can lie within the sheet, or at which the proposed paths stopped at over 2.9 Å from the middle on that side, if the way from there has the same top. A barrier is the path's top over that landing, so it leaves out the energy to get away again afterwards. The binding energy is the free atom's and the empty sheet's, less that of the deepest minimum that counts, which needn't lie on the path. A height is over the sheet's middle plane, as that lies about the atom. The solid metal is hcp Ti. An atom is out of its place if it has lost over half of its bonds or, except at a landing, if the guest has taken its site. Such exchanges weren't searched for, and can lie much deeper.", "doubts": ["Some of these results are doubtful; see the notes after them."], "empty_sheet": {"cell": "Ga32Se31", "unstrained_lattice_constant_A": 3.751, "faces_are_alike": false, "widest_straight_channel_radius_to_the_nuclei_A": 2.03, "cell_moment_muB": {"r²SCAN+rVV10": 0.0, "HSE06+rVV10": 0.0, "rev-vdW-DF2": 0.0, "RPBE": 0.0}, "highest_filled_and_lowest_empty_level_from_the_upper_vacuum_eV": {"r²SCAN+rVV10": [-5.81, -3.96], "HSE06+rVV10": [-6.02, -3.8]}, "about": "This is the lowest form that was found from starts near the plain cut. One whose atoms have hopped to other sites could be lower.", "largest_move_as_the_opening_relaxed_A": 0.32}, "free_atom_moment_muB": {"r²SCAN+rVV10": 4.0, "HSE06+rVV10": 2.0, "rev-vdW-DF2": 3.47, "RPBE": 3.67}, "outcome": "A trap lies on the path, out of which the atom has to climb about 2.3 eV in r²SCAN+rVV10, more than the barrier from above. On the way from below the atom meets a trap, out of which it has to climb about 2.1 eV in r²SCAN+rVV10, more than the barrier from that side. In r²SCAN+rVV10 the opening holds the atom 3.4 eV more tightly than the perfect sheet does, so getting away costs more than passing.", "energies": {"barrier_from_above_eV": {"r²SCAN+rVV10": 1.26, "HSE06+rVV10": 1.29, "rev-vdW-DF2": 0.69, "RPBE": 0.72}, "barrier_from_below_eV": {"r²SCAN+rVV10": 0.12, "HSE06+rVV10": 0.14, "rev-vdW-DF2": 0.01, "RPBE": 0.0}, "binding_energy_eV": {"r²SCAN+rVV10": 4.58, "HSE06+rVV10": 4.29, "rev-vdW-DF2": 5.03, "RPBE": 4.36}, "top_over_the_free_atom_eV": {"r²SCAN+rVV10": -2.49, "HSE06+rVV10": -2.3, "rev-vdW-DF2": -3.14, "RPBE": -2.54}, "top_over_the_deepest_minimum_eV": {"r²SCAN+rVV10": 2.08, "HSE06+rVV10": 1.99, "rev-vdW-DF2": 1.89, "RPBE": 1.82}, "deepest_minimum_over_the_solid_metal_eV": {"r²SCAN+rVV10": 0.3}, "top_over_the_solid_metal_eV": {"r²SCAN+rVV10": 2.38}, "deepest_minimum_over_an_adatom_on_the_perfect_sheet_eV": {"r²SCAN+rVV10": -3.44, "HSE06+rVV10": -3.28, "rev-vdW-DF2": -3.54, "RPBE": -3.38}, "top_over_an_adatom_on_the_perfect_sheet_eV": {"r²SCAN+rVV10": -1.35, "HSE06+rVV10": -1.29, "rev-vdW-DF2": -1.65, "RPBE": -1.56}}, "agreement": {"barrier_from_above": "The 4 functionals span 0.60 eV (48% of r²SCAN+rVV10's value), and agree on the sign.", "binding_energy": "The 4 functionals span 0.74 eV (16% of r²SCAN+rVV10's value), and agree on the sign.", "top_over_the_free_atom": "The 4 functionals span 0.84 eV (34% of r²SCAN+rVV10's value), and agree on the sign."}, "landing_from_above": {"height_A": 2.79, "nearest_neighbours_A": {"Ga": [2.56, 2.56, 2.93], "Se": [2.67, 2.67]}, "guest_hirshfeld_moment_muB": 1.7, "guest_bader_charge_e": 1.1, "largest_move_of_a_sheet_atom_A": 0.44, "cell_moment_muB": {"r²SCAN+rVV10": 2.0, "HSE06+rVV10": 2.0, "rev-vdW-DF2": 2.0, "RPBE": 2.0}, "highest_filled_and_lowest_empty_level_from_the_upper_vacuum_eV": {"r²SCAN+rVV10": [-5.04, -4.0], "HSE06+rVV10": [-5.21, -3.79]}}, "landing_from_below": {"height_A": -3.49, "nearest_neighbours_A": {"Se": [2.48, 2.49, 2.51], "Ga": [2.49]}, "guest_hirshfeld_moment_muB": 1.3, "guest_bader_charge_e": 1.29, "sheet_bonds_opened": ["Ga–Se from 2.46 to 3.41 Å"], "largest_move_of_a_sheet_atom_A": 0.7, "cell_moment_muB": {"r²SCAN+rVV10": 2.0, "HSE06+rVV10": 2.0, "rev-vdW-DF2": 2.0, "RPBE": 2.0}, "highest_filled_and_lowest_empty_level_from_the_upper_vacuum_eV": {"r²SCAN+rVV10": [-5.02, -4.37], "HSE06+rVV10": [-5.19, -4.22]}}, "deepest_minimum": {"height_A": 0.08, "nearest_neighbours_A": {"Ga": [2.49, 2.49, 2.5, 2.58, 2.58, 2.58], "Se": [2.73]}, "guest_hirshfeld_moment_muB": 0.0, "guest_bader_charge_e": 1.18, "largest_move_of_a_sheet_atom_A": 0.32, "cell_moment_muB": {"r²SCAN+rVV10": 0.0, "HSE06+rVV10": 0.0, "rev-vdW-DF2": 0.0, "RPBE": 0.0}, "highest_filled_and_lowest_empty_level_from_the_upper_vacuum_eV": {"r²SCAN+rVV10": [-5.49, -4.25], "HSE06+rVV10": [-5.8, -3.97]}}, "top_of_the_path": {"height_A": -3.31, "nearest_neighbours_A": {"Se": [2.48, 2.48, 2.48], "Ga": [2.48]}, "guest_hirshfeld_moment_muB": 1.2, "guest_bader_charge_e": 1.34, "sheet_bonds_opened": ["Ga–Se from 2.46 to 3.64 Å", "Ga–Se from 2.46 to 3.37 Å"], "largest_move_of_a_sheet_atom_A": 0.94, "cell_moment_muB": {"r²SCAN+rVV10": 2.0, "HSE06+rVV10": 2.0, "rev-vdW-DF2": 2.0, "RPBE": 2.0}, "highest_filled_and_lowest_empty_level_from_the_upper_vacuum_eV": {"r²SCAN+rVV10": [-5.07, -4.47], "HSE06+rVV10": [-5.27, -4.34]}, "energy_of_bending_the_sheet_alone_eV": 3.66}, "lower_minimum_with_an_atom_of_the_sheet_out_of_its_place": {"under_the_deepest_that_counts_eV": 0.39, "height_A": -1.39, "from_the_axis_A": 2.23, "nearest_neighbours_A": {"Se": [2.43, 2.43, 2.48], "Ga": [2.48, 2.8]}, "sheet_bonds_opened": ["Ga–Se from 2.46 to 4.22 Å", "Ga–Se from 2.50 to 3.99 Å", "Ga–Se from 2.50 to 3.99 Å", "Ga–Se from 2.46 to 3.95 Å", "Ga–Se from 2.46 to 3.96 Å"], "sheet_bonds_made": ["Ga–Ga from 3.21 to 2.44 Å", "Ga–Se from 4.18 to 2.62 Å", "Ga–Ga from 3.21 to 2.44 Å", "Ga–Se from 4.18 to 2.45 Å", "Ga–Se from 4.18 to 2.45 Å"]}, "path": {"about": "From above to below, in r²SCAN+rVV10, without the finer mesh. Energies count from the landing from above, and the images' include the smearing's entropy.", "steps": [{"minimum_eV": 0.0, "height_A": 2.79, "nearest_neighbours_A": {"Ga": [2.56, 2.56, 2.93], "Se": [2.67, 2.67]}}, {"hop": "climbed", "top_eV": 0.84, "images_height_A": [2.79, 1.93, 1.22, 0.88, 0.77, 0.33, 0.15, 0.09, 0.08], "images_eV": [0.0, 0.84, 0.41, 0.23, 0.19, 0.22, 0.1, -0.56, -0.84], "images_cell_moment_muB": [2.0, 2.0, 2.0, 2.0, 2.0, 0.0, 0.0, 0.0, 0.0]}, {"minimum_eV": -0.84, "height_A": 0.08, "nearest_neighbours_A": {"Ga": [2.49, 2.49, 2.5, 2.58, 2.58, 2.58], "Se": [2.73]}}, {"hop": "climbed", "top_eV": 0.6, "images_height_A": [0.08, -0.07, -0.36, -1.07, -1.53, -1.74, -1.51, -1.46, -1.39], "images_eV": [-0.84, -0.07, 0.12, 0.6, 0.41, 0.17, -0.27, -0.84, -1.23], "images_cell_moment_muB": [0.0, 0.0, 2.0, 2.0, 2.0, 2.0, 0.0, 0.0, 0.0]}, {"minimum_eV": -1.23, "height_A": -1.39, "nearest_neighbours_A": {"Se": [2.43, 2.43, 2.48], "Ga": [2.48, 2.8]}}, {"hop": "climbed", "top_eV": 1.05, "images_height_A": [-1.39, -1.48, -1.51, -2.12, -3.0, -3.31, -3.49], "images_eV": [-1.23, -0.83, -0.16, 0.42, 0.93, 1.05, 0.99], "images_cell_moment_muB": [0.0, 0.0, 2.0, 2.0, 2.0, 2.0, 2.0]}, {"minimum_eV": 0.99, "height_A": -3.49, "nearest_neighbours_A": {"Se": [2.48, 2.49, 2.51], "Ga": [2.49]}}], "crosses_this_far_from_the_axis_A": 0.2, "higher_paths_tops_eV": [1.2]}, "structures": {"about": "Cartesian positions in Å, from r²SCAN+rVV10, of the guest and of 24 of the sheet's atoms about its way.", "cell": [[15.003, 0.0, 0.0], [-7.501, 12.993, 0.0], [0.0, 0.0, 19.0]], "empty": ["Ga -1.61 0.93 1.16", "Ga -1.81 1.04 -1.29", "Se 0.00 0.00 -2.59", "Se -1.82 3.13 2.33", "Se -1.87 3.25 -2.37", "Ga 0.00 -1.85 1.16", "Ga 0.00 -2.09 -1.29", "Se 1.80 -3.14 2.33", "Se 1.88 -3.25 -2.37", "Ga 1.61 0.93 1.16", "Ga 1.81 1.04 -1.29", "Se 3.62 0.01 2.33", "Se 3.75 -0.01 -2.37", "Ga 0.00 4.33 1.22", "Ga 0.00 4.34 -1.21", "Se 1.82 3.13 2.33", "Se 1.87 3.25 -2.37", "Ga 3.75 -2.16 1.22", "Ga 3.76 -2.17 -1.21", "Ga 5.58 1.08 1.24", "Ga 5.61 1.08 -1.19", "Ga 3.73 4.29 1.24", "Ga 3.75 4.32 -1.19", "Se -1.80 -3.14 2.33"], "landing_from_above": ["Ti 0.99 -0.57 2.69", "Ga -1.26 0.73 1.34", "Ga -1.73 1.00 -1.09", "Se 0.03 -0.02 -2.53", "Se -1.76 3.12 2.35", "Se -1.85 3.19 -2.27", "Ga -0.32 -2.03 1.04", "Ga -0.06 -2.19 -1.37", "Se 1.76 -3.11 2.35", "Se 1.88 -3.27 -2.42", "Ga 1.59 1.29 1.04", "Ga 1.87 1.15 -1.38", "Se 3.57 0.03 2.35", "Se 3.78 0.01 -2.42", "Ga 0.00 4.37 1.23", "Ga 0.03 4.35 -1.21", "Se 1.91 3.32 2.37", "Se 1.87 3.33 -2.49", "Ga 3.71 -2.14 1.20", "Ga 3.72 -2.15 -1.23", "Ga 5.62 1.13 1.22", "Ga 5.61 1.08 -1.22", "Ga 3.75 4.36 1.18", "Ga 3.74 4.33 -1.25", "Se -1.93 -3.31 2.38"], "landing_from_below": ["Ti 2.09 1.04 -3.27", "Ga -1.32 0.62 1.28", "Ga -1.76 1.04 -1.12", "Se -0.04 -0.05 -2.61", "Se -1.80 3.07 2.33", "Se -1.85 3.22 -2.26", "Ga -0.27 -1.86 1.14", "Ga -0.01 -2.21 -1.32", "Se 1.71 -3.07 2.19", "Se 1.90 -3.28 -2.44", "Ga 1.38 1.20 1.62", "Ga 1.85 1.14 -0.80", "Se 3.57 0.07 2.34", "Se 4.18 -0.23 -2.87", "Ga 0.00 4.36 1.34", "Ga -0.02 4.36 -1.10", "Se 1.88 3.42 2.60", "Se 1.84 3.41 -2.47", "Ga 3.63 -2.03 1.11", "Ga 3.78 -2.15 -1.34", "Ga 5.50 1.06 1.15", "Ga 5.65 1.03 -1.30", "Ga 3.70 4.32 1.23", "Ga 3.78 4.34 -1.21", "Se -1.90 -3.26 2.37"], "deepest_minimum": ["Ti 0.00 0.00 -0.10", "Ga -1.68 0.97 1.47", "Ga -1.90 1.10 -1.46", "Se 0.00 0.00 -2.83", "Se -1.88 3.25 2.43", "Se -1.89 3.32 -2.45", "Ga 0.00 -1.94 1.47", "Ga 0.00 -2.19 -1.46", "Se 1.88 -3.25 2.43", "Se 1.93 -3.30 -2.44", "Ga 1.68 0.97 1.47", "Ga 1.90 1.10 -1.46", "Se 3.76 0.00 2.43", "Se 3.82 -0.02 -2.44", "Ga 0.00 4.29 1.24", "Ga 0.00 4.31 -1.21", "Se 1.88 3.25 2.43", "Se 1.89 3.32 -2.44", "Ga 3.72 -2.15 1.24", "Ga 3.74 -2.16 -1.21", "Ga 5.60 1.09 1.23", "Ga 5.63 1.08 -1.20", "Ga 3.74 4.31 1.23", "Ga 3.75 4.33 -1.20", "Se -1.88 -3.25 2.43"], "top_of_the_path": ["Ti 2.05 1.09 -3.06", "Ga -1.35 0.63 1.22", "Ga -1.70 0.99 -1.22", "Se -0.10 -0.13 -2.82", "Se -1.78 3.02 2.28", "Se -1.84 3.22 -2.29", "Ga -0.24 -1.82 1.15", "Ga -0.02 -2.12 -1.31", "Se 1.71 -3.08 2.20", "Se 1.86 -3.29 -2.40", "Ga 1.45 1.21 1.65", "Ga 2.31 1.47 -0.62", "Se 3.62 0.03 2.41", "Se 4.12 -0.26 -2.88", "Ga 0.03 4.33 1.35", "Ga -0.04 4.37 -1.12", "Se 1.87 3.44 2.70", "Se 1.84 3.50 -2.55", "Ga 3.64 -2.04 1.13", "Ga 3.75 -2.17 -1.32", "Ga 5.48 1.04 1.16", "Ga 5.59 1.01 -1.32", "Ga 3.68 4.31 1.28", "Ga 3.76 4.35 -1.18", "Se -1.90 -3.23 2.36"]}, "notes_on_the_results": {"doubts": ["The finer k-mesh moved r²SCAN+rVV10's barrier from 1.05 to 1.26 eV, so it probably depends on the cell's size too."]}, "run_times": ["relaxation with r²SCAN+rVV10 in our DFT code (4 atoms): 10 s on 8 vCPUs (AMD EPYC).", "starting structures, relaxed by the learned potential PET-MAD-S 1.6 (63 atoms): 33 s on 4 vCPUs (AMD EPYC).", "r²SCAN+rVV10 relaxations in our DFT code, with searches for lower electronic states, 27 runs (63 to 64 atoms): 45 to 640 s each on 16 vCPUs (AMD EPYC).", "a search for resting places and paths, by the learned potential PET-MAD-S 1.6 (64 atoms): 1,095 s on 8 vCPUs (AMD EPYC).", "r²SCAN+rVV10 climbing elastic band in our DFT code, with a search for lower electronic states at its top, 7 runs (64 atoms): 1,109 to 3,543 s each on 16 vCPUs (AMD EPYC).", "single points in our DFT code, with searches for lower electronic states, by r²SCAN+rVV10, rev-vdW-DF2, RPBE, 6 runs (1 to 64 atoms): 216 to 901 s each on 16 vCPUs (AMD EPYC).", "HSE06+rVV10 single point in our DFT code, started from r²SCAN+rVV10's, with searches for lower electronic states, 5 runs (63 to 64 atoms): 26 to 35 s each on one H200.", "single points in our DFT code, with searches for lower electronic states, by r²SCAN+rVV10 (63 atoms): 148 s on 16 vCPUs (AMD EPYC).", "HSE06+rVV10 single point in our DFT code, started from r²SCAN+rVV10's, with searches for lower electronic states (1 atoms): 15 s on one H100.", "r²SCAN+rVV10 single points of the free atom in our DFT code, from 2 starts of its spin, with searches for lower electronic states (1 atoms): 104 s on 8 vCPUs (AMD EPYC).", "rev-vdW-DF2 single points of the free atom in our DFT code, from 2 starts of its spin, with searches for lower electronic states (1 atoms): 72 s on 8 vCPUs (AMD EPYC).", "RPBE single points of the free atom in our DFT code, from 2 starts of its spin, with searches for lower electronic states (1 atoms): 42 s on 8 vCPUs (AMD EPYC).", "HSE06+rVV10 single points of the free atom in our DFT code, from 2 starts of its spin, with searches for lower electronic states (1 atoms): 213 s on 8 vCPUs (AMD EPYC).", "r²SCAN+rVV10 relaxation of the solid metal in our DFT code (2 atoms): 10 s on 8 vCPUs (AMD EPYC)."]}